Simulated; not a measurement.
{"formula": "TiMnGe", "space_group": "Pnma", "property": "Bader charges", "method": {"name": "r²SCAN, with Bader's analysis of the density", "program": "our DFT code", "known_error": "In our tests on over 100 crystals, our DFT code's and VASP's mean charges of an element differed by 0.01 e in the median, and by about 0.3 e at most, in perchlorates, where our DFT code's match a calculation with all the electrons."}, "notes": ["A Bader charge is not an oxidation state: in a salt it's usually smaller, and in an alloy it also counts how the atoms share the space.", "Our own script averages the atoms' charges, and gives any maximum of the density on a bond between two like atoms of a non-metal or metalloid to those atoms.", "Electrons between the atoms, as in an electride, count as an atom's unless the density has a maximum there.", "The remaining notes are on the crystal's structure and ground state.", "r²SCAN can give a metal moments that are too large, or that the real one lacks, and can choose the wrong order.", "r²SCAN's large moments on Mn made several metals' volumes over 5% too large in our tests."], "caution": "The crystal's structure or ground state is in some doubt; see the notes after the results.", "structure": {"cell": {"a": 6.311, "b": 3.754, "c": 7.657}, "sites": [["Ti", "4c", 0.0349, 0.25, 0.1787], ["Mn", "4c", 0.1439, 0.25, 0.5597], ["Ge", "4c", 0.2546, 0.25, 0.8689]], "relaxed_in": "r²SCAN", "starting_structure": "a calculated one from the Open Quantum Materials Database"}, "values": {"mean_charges_e": {"Ti": 1.29, "Mn": 0.17, "Ge": -1.47}, "mean_basin_volumes_Å3": {"Ti": 11.2, "Mn": 13.6, "Ge": 20.5}}, "ground_state": {"method": "r²SCAN", "program": "our DFT code", "energy_above_hull_meV_per_atom": 30, "magnetic_order": "antiferromagnetic"}, "notes_on_the_results": {"notes": ["The remaining notes are on the crystal's structure and ground state.", "The crystal lies 30 meV per atom above another structure of this formula, one from the Materials Project in space group P-62m.", "Against the structure on which the magnetic orders were first compared, the lowest one's relaxation strains the crystal by up to 2.7% and shifts atoms by up to 0.07 Å."]}, "run_times": {"this_property": ["Our DFT code, r²SCAN single point with Bader charges (12 atoms, 480 k-points, spin-polarised): 53 s on 16 vCPUs (AMD EPYC)."]}}